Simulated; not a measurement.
{"formula": "Sr5As2", "space_group": "C2/c", "property": "magnetic ground state among collinear orders", "method": {"name": "r²SCAN+rVV10", "program": "dft", "known_error": "On metals with no moment on V to Ni or in an f shell in our tests, it told rightly whether a magnet has a net moment or is an antiferromagnet in 4 of 7, gave moments to 7 of 18 that have no magnetic order, and made weak magnets' moments several times too large. Its competing phases and elements may have used any of our builds. Put on one zero, their energies agreed within 0.13 meV per atom in nine of ten, but about one magnetic run in fifty ended in another state."}, "notes": ["The moments are spins alone, and a site's is that within a sphere whose radius is about 0.4 of its atom's shortest bond.", "A label such as Sr1 counts that element's sites, in the structure's order."], "caution": "Some of these results are doubtful; see the notes after them.", "structure": {"cell": {"a": 17.354, "b": 7.245, "c": 8.226, "beta": 96.54}, "sites": [["Sr", "4e", 0, 0.087, 0.25], ["Sr", "8f", 0.09, 0.4055, 0.9169], ["Sr", "8f", 0.2165, 0.0759, 0.3219], ["As", "8f", 0.1075, 0.1908, 0.5881]], "relaxed_in": "r²SCAN+rVV10", "starting_structure": "a calculated one from the Alexandria database"}, "values": {"magnetic_order": "ferrimagnetic", "kind_of_order_is_decided_in_this_method": true, "net_moment_μB_per_formula_unit": 0.0, "site_moments_μB": {"Sr1": 0.02, "Sr2": 0.03, "Sr3": -0.03, "As": -0.01}, "list_of_orders": [{"order": "the ground state's order (spins opposed in all of the Sr1–Sr3 pairs at 3.74 Å, none of the Sr3–Sr3 pairs at 3.94 Å, all of the Sr2–Sr3 pairs at 3.99 Å, none of the Sr1–Sr2 pairs at 4.02 Å and none of the Sr2–Sr2 pairs at 6.78 Å)", "energy_meV_per_magnetic_atom": -11.1}, {"order": "spins opposed in half of the Sr1–Sr2 pairs at 4.02 Å and all of the Sr2–Sr2 pairs at 6.78 Å", "energy_meV_per_magnetic_atom": -1.1}, {"order": "spins opposed in 1/6 of the Sr1–Sr2 pairs at 4.02 Å and none of the Sr2–Sr2 pairs at 6.78 Å", "energy_meV_per_magnetic_atom": -0.3}, {"order": "parallel spins", "energy_meV_per_magnetic_atom": 0}]}, "ground_state": {"method": "r²SCAN+rVV10", "program": "dft", "energy_above_hull_meV_per_atom": 58}, "notes_on_the_results": {"notes": ["By their coarse meshes of k-points, the list's energies can be several meV off.", "Spins are opposed in all of the Sr1–Sr3 pairs at 3.74 Å and in none of the Sr2–Sr2 pairs at 3.80 Å. Each spin is spread over several atoms or lies between them. The spin density's absolute value adds up to 2.17 μB per formula unit, and the moments within atomic spheres, without their signs, to 0.15. The state that counts as parallel spins has a net moment of 1.98 μB per formula unit. DFT often gives a metal weak moments that the real one lacks, so this one's may not be real.", "This is the lowest state found from 20 collinear starts. The list's distances and energies, per Sr, are from rougher runs with fewer k-points, on the structure relaxed from parallel spins. With the two compared states relaxed and with the full k-points, this state lies 15.4 meV per Sr below parallel spins. Most of the moment lies outside the spheres of the atoms that count as magnetic, so these energies aren't couplings between those atoms' spins. The list leaves out the starts that lost their opposed spins, or that were compared only on other k-points, and some higher states. On the structure relaxed from parallel spins, this order lies 11.7 meV per Sr below them with the full k-points, and 11.7 below them with a finer mesh.", "The ground state's bands, in r²SCAN+rVV10, touch or overlap only slightly, and that functional can close a real gap."]}}